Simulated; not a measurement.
{"material": "amorphous As₄₂S₅₈", "nominal_atomic_percent": {"As": 42.0, "S": 58.0}, "how_its_cells_were_made": "A learned potential (a NEP) cooled 6 melts of about 100 atoms (starting temperature 1200 K) at 0.7 K/ps, under 0.3 GPa, and another, PET-MAD, annealed them. VASP, in r²SCAN+rVV10 without spin, then relaxed each glass's atoms and volume at 0 K. The melts were cooled under a load, which was chosen to bring six trial glasses near their measured densities. So fast a quench leaves more disorder than a real glass has, and the composition may really crystallise or unmix.", "cell": "Number 5 of 6. One cell's values scatter about the glass's.", "atoms_in_the_cell": {"As": 42, "S": 58}, "structure": {"method": "A learned potential's quench, last relaxed in r²SCAN+rVV10 by our DFT code.", "cubic_cell_side_angstrom": 13.76, "positions_angstrom": {"As": [[9.86, 5.89, 1.96], [2.72, 11.1, 4.9], [11.43, 3.09, 9.62], [5.57, 6.55, 10.23], [4.6, 10.95, 12.05], [5.87, 13.04, 11.84], [0.62, 2.57, 1.13], [5.64, 10.67, 2.45], [7.19, 13.75, 6.4], [5.58, 3.13, 11.45], [4.5, 1.63, 0.5], [3.39, 11.27, 8.63], [12.27, 9.01, 4.95], [9.7, 9.15, 9.95], [11.58, 3.92, 13.38], [1.42, 2.77, 5.74], [8.59, 4.23, 8.73], [9.71, 12.33, 1.53], [3.96, 6.82, 12.33], [0.14, 5.81, 4.13], [0.44, 0.04, 3.41], [1.33, 4.62, 12.06], [5.94, 9.97, 6.0], [10.07, 11.1, 6.04], [9.03, 1.6, 2.32], [6.42, 5.93, 0.91], [7.24, 6.48, 4.18], [7.17, 6.99, 7.71], [3.22, 5.95, 7.65], [1.91, 9.27, 8.15], [11.07, 5.7, 5.5], [12.61, 10.26, 1.2], [12.86, 7.46, 13.17], [5.64, 0.23, 9.54], [12.76, 13.34, 6.51], [4.91, 1.97, 5.47], [2.02, 9.3, 0.45], [3.73, 9.35, 3.38], [7.71, 9.7, 12.29], [6.02, 13.69, 1.43], [0.05, 11.56, 7.96], [13.26, 0.41, 10.13]], "S": [[1.97, 4.49, 4.32], [7.06, 10.79, 4.19], [9.34, 10.95, 11.38], [9.66, 4.01, 10.7], [11.88, 8.32, 10.2], [9.09, 0.46, 0.36], [6.36, 2.75, 13.55], [4.87, 8.27, 4.94], [3.36, 4.84, 13.18], [1.79, 3.74, 10.01], [12.83, 5.51, 0.67], [7.07, 1.85, 10.29], [0.38, 10.61, 13.32], [8.14, 7.34, 1.41], [0.86, 8.05, 1.73], [10.6, 13.05, 7.04], [6.8, 1.39, 2.96], [7.32, 12.88, 8.52], [10.53, 7.65, 4.36], [12.13, 2.25, 1.06], [4.4, 12.55, 2.5], [9.31, 6.42, 8.16], [11.31, 10.98, 4.15], [11.68, 12.25, 0.47], [10.05, 13.63, 3.39], [4.67, 4.89, 9.01], [11.54, 9.64, 7.04], [12.16, 4.35, 3.97], [6.84, 5.08, 11.38], [8.83, 4.84, 3.76], [1.21, 0.38, 1.28], [11.73, 6.63, 11.32], [1.24, 5.26, 8.77], [3.82, 8.01, 8.46], [6.85, 2.23, 6.64], [9.45, 4.35, 0.32], [12.72, 12.01, 9.87], [11.18, 8.72, 0.25], [2.2, 8.05, 12.07], [5.14, 7.76, 0.23], [4.0, 0.46, 12.37], [10.18, 2.95, 7.71], [1.05, 11.58, 3.43], [1.62, 9.34, 5.9], [1.94, 12.86, 8.0], [11.17, 1.12, 10.69], [2.17, 0.92, 4.59], [4.97, 13.52, 6.0], [13.26, 1.23, 7.93], [5.56, 5.53, 2.98], [3.29, 2.69, 7.01], [13.19, 6.44, 6.23], [7.84, 8.84, 6.63], [5.98, 9.76, 10.71], [6.47, 5.52, 6.1], [8.66, 7.81, 11.44], [2.76, 11.26, 10.8], [1.04, 2.47, 12.66]]}}, "density": {"method": "The volume that VASP's r²SCAN+rVV10 gave after the learned potential's quench.", "known_error": "It was about 4% under the measured density in 32 chalcogenide glasses and films.", "g_per_cm3": 3.19}, "thermal_conductivity": {"method": "Calculated by the harmonic theory of Allen and Feldman, in r²SCAN+rVV10 without spin, by our plane-wave PAW DFT code. That relaxed the cell's atoms again at its volume, to 0.003 eV/Å, and found its force constants by perturbation theory, at 300 eV and Γ. They were interpolated to 4×4×4 wavevectors, with the long-ranged forces of the Born charges. A mode's diffusivity sums its couplings to the others by the heat flux, and we gave that sum's delta function a Gaussian's standard deviation of 0.56 meV, which is four spacings of the lower half of the modes. The modes have Bose–Einstein statistics, and the structure is frozen at every temperature. Anharmonicity, the long free paths of sound waves, any electrons' heat and a film's interfaces are left out.", "known_error": "It usually reads low, and it failed its check on changes. For about 35 chalcogenide glasses and films at room temperature, it gave a median of about 0.75 of the measured value, and 0.6 to 1.15 for eight in ten. Most bulk selenides read about 0.7, as did Ge₂Sb₂Te₅, the best-measured film, while one laboratory's films and two Te-rich glasses mostly read high. It followed the changes among bulk Ge–Ga–Se glasses, but among like tellurides it did worse than assuming none. Other temperatures are unchecked, and many such glasses soften or crystallise below 600 K.", "at_300_k_w_per_m_k": 0.197, "along_x_y_and_z_at_300_k_w_per_m_k": [0.189, 0.221, 0.18], "by_temperature_w_per_m_k": {"100 K": 0.158, "150 K": 0.178, "200 K": 0.188, "250 K": 0.193, "300 K": 0.197, "400 K": 0.201, "500 K": 0.203, "600 K": 0.204}}, "dielectric_response": {"method": "Perturbation theory in r²SCAN+rVV10 by our DFT code, on one shifted k-point, with the ions' part from the harmonic modes at Γ. One soft mode can dominate that part in a cell.", "known_error": "These weren't checked against measurements, and defect levels in a quenched cell's gap can inflate them. In 99 chalcogenide cells the electronic constant was a median 6% above that of a method in VASP, and the static one 9%.", "electronic_dielectric_constant": 6.61, "static_dielectric_constant": 9.92, "mean_born_charges_e": {"As": 1.88, "S": -1.36}}, "run_times": ["r²SCAN+rVV10 relaxation, perturbation theory with a field and Allen–Feldman sums in our DFT code (100 atoms): 566 s on 16 vCPUs (AMD EPYC)."]}